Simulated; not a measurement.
{"formula": "Mg2Ni3Ir", "space_group": "R-3m", "property": "Mössbauer parameters", "of": {"nucleus": "193Ir"}, "method": {"name": "r²SCAN", "program": "dft", "known_error": "These runs use the DFT code's usual PAW data, as the ground state did."}, "notes": ["The hyperfine field rests on the calculated magnetic order, leaves out its orbital and dipolar parts, which can be as large, and isn't given as a value. It has hardly been tested at this nucleus, and may be several times off.", "Spin–orbit coupling is left out, which can move the gradients at and beside Ir. In our tests it moved some heavy elements' by next to nothing, and Bi's in Bi₂Se₃ by over half.", "The gradients are those of the magnetic state, whose order, uneven filling of the orbitals or slight distortion can give a site a gradient or an asymmetry that the structure's symmetry forbids."], "caution": "The crystal's structure or ground state is in some doubt; see the notes after the results.", "values": {"sites": {"Ir": {"isomer_shift_mm_per_s": 1.4, "quadrupole_splitting_mm_per_s": -2.74, "Vzz_1e21_V_per_m2": -17.8, "asymmetry": 0, "Vzz_axis": "along c", "contact_hyperfine_field_T": null}}}, "structure": {"cell": {"a": 4.786, "c": 12.346}, "sites": [["Mg", "6c", 0, 0, 0.3758], ["Ni", "9d", 0.5, 0, 0.5], ["Ir", "3a", 0, 0, 0]], "relaxed_in": "r²SCAN", "starting_structure": "a calculated one from the Alexandria database"}, "ground_state": {"method": "r²SCAN", "program": "dft", "energy_above_hull_meV_per_atom": 32, "magnetic_order": "ferromagnetic", "kind_of_order_is_decided_in_this_method": false}, "notes_on_the_results": {"notes": ["The parameters are for atoms at rest. Velocities are for the γ ray of 73 keV. The splitting has the sign of eQVzz, for the ground level's tabulated quadrupole moment Q of +751 mb (Stone, IAEA, INDC(NDS)-0833, 2021).", "At Ir the calculation gives a contact hyperfine field of −5.2 T, counted as positive along the crystal's net spin moment.", "By Löwdin's projections in the DFT code, Ir's d orbitals hold 8.46 electrons, and dxy + dx²−y² − (dxz + dyz)/2 − dz² is +0.32, with z along the axis of Vzz. These counts move charge from anions to cations, so they compare only between sites with like neighbours, and to about 0.03 electron. A positive imbalance makes Vzz more positive, but uneven p orbitals, which aren't counted, often outweigh it.", "The isomer shift is against Ir metal, from the density at the nucleus by a straight line that is fitted to the measured shifts of 7 sites. So few sites make the known error itself unsure, and five of them are complex ions, which we calculated in salts of our own choice.", "The remaining notes are on the crystal's structure and ground state.", "The crystal lies 32 meV per atom above another structure of this formula, one built by analogy with a form of Mg₂IrAl₃, in space group P6_3/mmc.", "The magnetic order is undecided, since the lowest states are too close to rank with confidence. DFT often gives a metal weak moments that the real one lacks, so this one's may not be real."]}, "run_times": {"this_property": ["r²SCAN single point with electric field gradients (6 atoms, 17×17×17 k-mesh, spin-polarised): 45 s on 16 vCPUs (Intel Xeon).", "r²SCAN single point with electric field gradients on a coarser k-mesh as a check (6 atoms, 13×13×13 k-mesh, spin-polarised): 76 s on 4 vCPUs (Intel Xeon).", "r²SCAN single point (6 atoms, 11×11×11 k-mesh, spin-polarised): 94 s on 4 vCPUs (AMD EPYC).", "Together these used 23 vCPU-minutes."]}}